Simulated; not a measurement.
{"formula": "Mn3Pt", "space_group": "Pmmn", "property": "electric field gradients and quadrupole couplings", "method": {"name": "r²SCAN", "program": "dft", "known_error": "These runs use the DFT code's usual PAW data, as the ground state did."}, "notes": ["The gradients are for atoms at rest. Vzz is the tensor's principal value of largest size. A coupling is the size of eQVzz/h, for the isotope's tabulated quadrupole moment Q (Stone, IAEA, INDC(NDS)-0833, 2021). A site's number counts its element's sites in the structure's order.", "Spin–orbit coupling is left out, which can move the gradients at and beside Pt. In our tests it moved some heavy elements' by next to nothing, and Bi's in Bi₂Se₃ by over half.", "We haven't compared a gradient at Pt with measurement, so the known error doesn't cover it.", "The gradients are those of the magnetic state, whose order, uneven filling of the orbitals or slight distortion can give a site a gradient or an asymmetry that the structure's symmetry forbids. Where it makes a site's atoms differ, the largest is given. An NQR line leaves out the hyperfine field of that order, which would split it.", "The remaining notes are on the crystal's structure and ground state.", "r²SCAN can give a metal moments that are too large, or that the real one lacks, and can choose the wrong order.", "r²SCAN's large moments on Mn made several metals' volumes over 5% too large in our tests."], "caution": "Some of these results are doubtful; see the notes after them.", "structure": {"origin_choice": 2, "cell": {"a": 3.805, "b": 7.62, "c": 4.027}, "sites": [["Mn", "2a", 0.25, 0.25, 0.2276], ["Mn", "4e", 0.25, 0.5012, 0.7369], ["Pt", "2b", 0.25, 0.75, 0.2546]], "relaxed_in": "r²SCAN", "starting_structure": "a calculated one from the Alexandria database"}, "values": {"sites": {"Mn1": {"Vzz_1e21_V_per_m2": 4.0, "asymmetry": 0.27, "isotope": "55Mn", "quadrupole_coupling_size_MHz": 31.9, "highest_NQR_line_MHz": 9.44}, "Mn2": {"Vzz_1e21_V_per_m2": -2.08, "asymmetry": 0.1, "isotope": "55Mn", "quadrupole_coupling_size_MHz": 16.6, "highest_NQR_line_MHz": 4.97}, "Pt": {"Vzz_1e21_V_per_m2": 5.74, "asymmetry": 0.83, "Vzz_axis": "along a"}}}, "ground_state": {"method": "r²SCAN", "program": "dft", "energy_above_hull_meV_per_atom": 0, "magnetic_order": "antiferromagnetic"}, "notes_on_the_results": {"notes": ["By Löwdin's projections in the DFT code, Pt's d orbitals hold 9.11 electrons, and dxy + dx²−y² − (dxz + dyz)/2 − dz² is −0.02, with z along the axis of Vzz. These counts move charge from anions to cations, so they compare only between sites with like neighbours, and to about 0.03 electron. A positive imbalance makes Vzz more positive, but uneven p orbitals, which aren't counted, often outweigh it.", "The gradient at Pt is what is left of large parts that cancel.", "At Mn1 and Mn2, a coarser mesh of k-points may change the gradient by up to a quarter, or by 0.04 × 10²¹ V/m² where it is small.", "Where the asymmetry is near 1, Vzz's sign and axis say little.", "The remaining notes are on the crystal's structure and ground state.", "The crystal's relaxation moved far from the starting structure."]}, "run_times": {"this_property": ["r²SCAN single point with electric field gradients (16 atoms, 784 k-points, spin-polarised): 64 s on 16 vCPUs (Intel Xeon).", "r²SCAN single point with electric field gradients on a coarser k-mesh as a check (16 atoms, 400 k-points, spin-polarised): 54 s on 16 vCPUs (Intel Xeon).", "r²SCAN single point (16 atoms, 336 k-points, spin-polarised): 43 s on 16 vCPUs (AMD EPYC).", "Together these used 43 vCPU-minutes."]}}